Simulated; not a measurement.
{"formula": "BaSnO3", "space_group": "R-3m", "property": "relaxed structure and formation energy", "method": {"name": "r²SCAN", "program": "dft", "known_error": "On oxides and halides in our tests, it missed measured formation enthalpies by 0.07 eV per atom and volumes by 1% on average. Its competing phases and elements may have used any of our builds. Put on one zero, their energies agreed within 0.13 meV per atom in nine of ten, but about one magnetic run in fifty ended in another state."}, "notes": ["A learned potential took the relaxation's first steps, and DFT finished it. No distortion of lower symmetry was looked for, except any that an order of spins or orbitals brings, so the crystal may be unstable against one.", "The values with spin–orbit coupling rest on a further run, with no atom moved. All the others leave it out.", "The hull is built from a list of measured and predicted phases of these elements, in the same method. Most of those were relaxed by a learned potential and then loosely by DFT, which in a few left the potential's cell as it was.", "A label such as Ba1 counts that element's sites, in the structure's order.", "The formation energy is relative to bcc Ba, grey Sn and O₂ molecules.", "The gap in r²SCAN is typically 20 to 30% too narrow, by our tests."], "values": {"formation_energy_eV_per_atom": -2.349, "energy_above_hull_meV_per_atom": 114, "cohesive_energy_eV_per_atom": 5.11, "band_gap_eV": 3.06, "gap_is_direct": false, "least_direct_gap_eV": 3.17, "density_g_per_cm3": 6.55, "volume_Å3_per_atom": 15.43, "magnetic_order": "none", "formation_energy_with_spin_orbit_eV_per_atom": -2.344, "band_gap_with_spin_orbit_eV": 3.06, "least_direct_gap_with_spin_orbit_eV": 3.17, "dimensions_of_bonding": 3, "is_polar": false, "nearest_neighbours_Å": {"Sn–O": 2.01, "Ba–O": 2.96}, "neighbours": {"Ba1": "12 O (6 at 2.96 and 6 at 3.08 Å) [BaO₁₂ cuboctahedron]", "Ba2": "12 O (6 at 2.98, 3 at 3.02 and 3 at 3.23 Å) [BaO₁₂ anticuboctahedron]", "Sn1": "6 O at 2.07 Å [SnO₆ octahedron, angles 83 to 97°]", "Sn2": "6 O (3 at 2.01 and 3 at 2.12 Å) [SnO₆ octahedron, angles 81 to 95°]", "O1": "2 Sn at 2.01 Å (180° apart) and 4 Ba (2 at 2.96 and 2 at 3.23 Å)", "O2": "2 Sn at 2.07 and 2.12 Å (82° apart) and 4 Ba (2 at 2.98, 1 at 3.02 and 1 at 3.08 Å)"}, "shortest_distances_of_other_pairs_Å": {"Sn–Sn": 2.75, "Ba–Sn": 3.58}, "lowest_mixture_of_other_formulas": [{"formula": "Ba4Sn3O10", "space_group": "I4/mmm", "share_of_atoms": 0.85, "formation_energy_eV_per_atom": -2.526, "structure_is_by_analogy": true}, {"formula": "SnO2", "space_group": "P4_2/mnm", "share_of_atoms": 0.15, "formation_energy_eV_per_atom": -1.869, "structure_is_from": "the Materials Project"}], "energy_above_that_mixture_meV_per_atom": 79}, "measured": ["Measured on BaSnO3 (Pm-3m): band gap 3.15 eV (powder, diffuse reflectance).", "Measured on BaSnO3 (perovskite, Pm-3m): band gap 3.1 eV.", "Measured on BaSnO3 (Pm-3m): density 7.24 g/cm³.", "Measured on BaSnO3 (Pm-3m): smallest direct gap 3.5 eV (single crystal, onset of direct absorption, approximate, ellipsometry).", "Measured on BaSnO3 (cubic perovskite, Pm-3m): smallest direct gap 3.57 eV (single crystal, 300 K, STEM-EELS).", "Measured on BaSnO3 (Pm-3m): volume 13.87 Å³/atom (diffraction)."], "structure": {"cell": {"a": 5.927, "c": 22.816}, "sites": [["Ba", "3a", 0, 0, 0], ["Ba", "6c", 0, 0, 0.2131], ["Sn", "3b", 0, 0, 0.5], ["Sn", "6c", 0, 0, 0.3797], ["O", "9e", 0.5, 0, 0], ["O", "18h", 0.1545, 0.8455, 0.5584]], "relaxed_in": "r²SCAN", "before_relaxation": {"source": "a calculated one from the Open Quantum Materials Database", "space_group": "R-3m", "cell": {"a": 5.91, "c": 22.89}, "sites": [["Ba", "3a", 0, 0, 0], ["Ba", "6c", 0, 0, 0.2135], ["Sn", "3b", 0, 0, 0.5], ["Sn", "6c", 0, 0, 0.3801], ["O", "9e", 0.5, 0, 0], ["O", "18h", 0.1574, 0.8426, 0.5583]]}}, "notes_on_the_results": {"notes": ["Through its 12 O, Ba1 shares faces with 8 Ba and 6 Sn, and corners with 6 Ba and 6 Sn. Through its 12 O, Ba2 shares faces with 7 Ba and 7 Sn, and corners with 9 Ba and 3 Sn. Through its 6 O, Sn1 shares faces with 6 Ba and 2 Sn, and corners with 6 Ba. Through its 6 O, Sn2 shares faces with 7 Ba and 1 Sn, and corners with 3 Ba and 3 Sn (Sn–O–Sn 180°).", "The crystal lies 114 meV per atom above another structure of this formula, a measured one (COD 1538370) in space group Pm-3m. That structure has a formation energy of −2.463 eV per atom and 14.1 Å³ per atom, and is listed with 5 atoms in its primitive cell. On its own mesh of k-points, that structure's gap is 1.6 eV in r²SCAN.", "No moments survive from a start with parallel spins.", "The band gap is indirect, from the zone-boundary point k = (0, 0, 1.5) to Γ. The least direct gap lies at Γ. Here k is in the reciprocal axes of the conventional cell."]}, "run_times": {"relaxation_and_ground_state": ["The learned potential PET-MAD, first guess at the structure, which DFT may not use (15 atoms): 15 s on 4 vCPUs (Intel Xeon).", "r²SCAN single point, 3 runs (15 atoms): from 7 s (36 k-points) to 13 s (196 k-points) on 4 vCPUs (AMD EPYC), summing to 31 s.", "r²SCAN relaxation (15 atoms, 49 k-points, 6 steps): 12 s on 4 vCPUs (AMD EPYC).", "r²SCAN single point with band energies, 3 runs (15 atoms, 49 k-points): from 10 s (bands at 13 k-points) to 15 s (bands at 48 k-points) on 4 vCPUs (AMD EPYC), summing to 35 s.", "r²SCAN+SOC single point with band energies (15 atoms, 36 k-points, bands at 10 k-points): 10 s on 16 vCPUs (AMD EPYC).", "Together these used 8.9 vCPU-minutes."]}}